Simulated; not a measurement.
{"formula": "Mg3PtZn", "space_group": "Pmmn", "property": "Bader charges", "method": {"name": "r²SCAN, with Bader's analysis of the density", "program": "our DFT code", "known_error": "In our tests on over 100 crystals, our DFT code's and VASP's mean charges of an element differed by 0.01 e in the median, and by about 0.3 e at most, in perchlorates, where our DFT code's match a calculation with all the electrons."}, "notes": ["A Bader charge is not an oxidation state: in a salt it's usually smaller, and in an alloy it also counts how the atoms share the space.", "Our own script averages the atoms' charges, and gives any maximum of the density on a bond between two like atoms of a non-metal or metalloid to those atoms.", "Electrons between the atoms, as in an electride, count as an atom's unless the density has a maximum there.", "The values leave out spin–orbit coupling."], "values": {"mean_charges_e": {"Mg": 1.51, "Pt": -3.08, "Zn": -1.44}, "mean_basin_volumes_Å3": {"Mg": 7.1, "Pt": 39.9, "Zn": 31.0}}, "structure": {"origin_choice": 2, "cell": {"a": 4.37, "b": 7.66, "c": 5.5}, "sites": [["Mg", "2a", 0.25, 0.25, 0.242], ["Mg", "4e", 0.25, 0.0564, 0.72], ["Pt", "2b", 0.25, 0.75, 0.4913], ["Zn", "2b", 0.25, 0.75, 0.0361]], "relaxed_in": "r²SCAN", "starting_structure": "a calculated one from the Alexandria database"}, "ground_state": {"method": "r²SCAN", "program": "our DFT code", "energy_above_hull_meV_per_atom": 70, "magnetic_order": "none"}, "run_times": {"this_property": ["Our DFT code, r²SCAN single point with Bader charges (10 atoms, 490 k-points): 36 s on 4 vCPUs (AMD EPYC)."]}}